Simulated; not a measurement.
{"formula": "BaSrMn2O6", "space_group": "P6_3/mmc", "property": "band gap", "method": {"name": "HSE06, without phonons or spin–orbit coupling", "program": "dft", "known_error": "In our tests on 44 magnetic insulators of 3d metals, HSE06 missed the measured gap, mostly an edge of absorption, by 0.7 eV on average, and was usually too wide."}, "notes": ["Excitations within a partly filled d shell can absorb light far below this gap.", "The remaining notes are on the crystal's structure and ground state.", "r²SCAN+U can choose the wrong magnetic order, or give one to a crystal that really has none."], "structure": {"cell": {"a": 5.566, "c": 9.108}, "sites": [["Ba", "2a", 0, 0, 0], ["Sr", "2c", "1/3", "2/3", 0.25], ["Mn", "4f", "1/3", "2/3", 0.6122], ["O", "6g", 0.5, 0, 0], ["O", "6h", 0.8146, 0.6292, 0.25]], "relaxed_in": "r²SCAN+U (U = 1.7 eV on Mn)", "starting_structure": "a calculated one from the Materials Project"}, "values": {"band_gap_eV": 3.44, "gap_type": "direct", "valence_top_at": "Γ", "conduction_bottom_at": "Γ", "least_direct_gap_eV": 3.44, "sizes_of_the_largest_moments_within_atomic_spheres_μB": {"Mn": 2.58}}, "ground_state": {"method": "r²SCAN+U", "program": "dft", "energy_above_hull_meV_per_atom": 2, "band_gap_eV": 2.27, "magnetic_order": "antiferromagnetic"}, "run_times": {"this_property": ["HSE06 single point with band energies (20 atoms, 48 k-points, bands at 5 k-points, spin-polarised): 85 s on 16 vCPUs (AMD EPYC)."]}}